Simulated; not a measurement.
{"formula": "KBiHgF6", "space_group": "P-31c", "property": "electric field gradients and quadrupole couplings", "method": {"name": "r²SCAN", "program": "dft", "known_error": "These runs use's own PAW data, which differ from the ground state's."}, "notes": ["Spin–orbit coupling is left out, which can move the gradients at and beside Bi and Hg. In our tests it moved some heavy elements' by next to nothing, and Bi's in Bi₂Se₃ by over half.", "We haven't compared a gradient at Hg with measurement, so the known error doesn't cover it."], "caution": "Some of these results are doubtful; see the notes after them.", "values": {"sites": {"K": {"Vzz_1e21_V_per_m2": 0.91, "asymmetry": 0.0, "isotope": "39K", "quadrupole_coupling_size_MHz": 1.32, "highest_NQR_line_MHz": 0.66}, "Bi": {"Vzz_1e21_V_per_m2": 15.3, "asymmetry": 0.0, "Vzz_axis": "along c", "isotope": "209Bi", "quadrupole_coupling_size_MHz": 156, "highest_NQR_line_MHz": 26.1}, "Hg": {"Vzz_1e21_V_per_m2": 13.1, "asymmetry": 0.0, "isotope": "201Hg", "quadrupole_coupling_size_MHz": 122, "highest_NQR_line_MHz": 61.2}, "F": {"Vzz_1e21_V_per_m2": 6.31, "asymmetry": 0.83}}}, "structure": {"cell": {"a": 6.255, "c": 10.139}, "sites": [["K", "2b", 0, 0, 0], ["Bi", "2c", "1/3", "2/3", 0.25], ["Hg", "2d", "2/3", "1/3", 0.25], ["F", "12i", 0.0057, 0.3666, 0.1385]], "relaxed_in": "r²SCAN", "starting_structure": "a calculated one from the Alexandria database"}, "ground_state": {"method": "r²SCAN", "program": "dft", "energy_above_hull_meV_per_atom": 91, "magnetic_order": "none"}, "notes_on_the_results": {"notes": ["The gradients are for atoms at rest. Vzz is the tensor's principal value of largest size. A coupling is the size of eQVzz/h, for the isotope's tabulated quadrupole moment Q (Stone, IAEA, INDC(NDS)-0833, 2021, and for Bi arXiv:2503.19488).", "By Löwdin's projections in the DFT code, Bi's p orbital along the axis of Vzz holds 0.39 electrons, and the two across it 0.43 each on average. These counts move charge from anions to cations, so they compare only between sites with like neighbours, and to about 0.03 electron. In our tests an imbalance of under 0.2 electron followed the gradient poorly.", "Where the asymmetry is near 1, Vzz's sign and axis say little.", "The remaining notes are on the crystal's structure and ground state.", "Spin–orbit coupling narrows the gap in r²SCAN little, if at all. In our tests on such compounds of Pb, Bi or Po, that gap was typically 20 to 30% narrower than HSE06's, which may itself be too wide."]}, "run_times": {"this_property": ["r²SCAN single point with electric field gradients (18 atoms, 144 k-points): 17 s on 4 vCPUs (Intel Xeon).", "r²SCAN single point (18 atoms, 144 k-points): 39 s on 4 vCPUs (Intel Xeon).", "Together these used 3.7 vCPU-minutes."]}}